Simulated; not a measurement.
{"formula": "Zr4ON", "space_group": "I4_1md", "property": "surface energy and work function", "of": {"face": "(1 0 1)", "terminations": ["O, with Zr at 1.01 Å beneath it as cut", "Zr, with Zr2N at 0.21 Å, Zr at 0.39 Å and N at 1.45 Å beneath it as cut"]}, "method": {"name": "r²SCAN on a slab", "program": "dft", "known_error": "In our r²SCAN tests, work functions were 0.2 eV too low on average and up to 0.7 (37 faces of 16 crystals), and five elements' mean surface energies within 21% of measurement; compounds' are untested."}, "notes": ["The surface stress is rough: in our test on one face of a metal, it went from 0.8 to 1.9 N/m with the mesh and the thickness.", "The cut breaks 33.7 Zr–Zr (3.17 to 3.35 Å), 10.4 Zr–O (2.24 to 2.31 Å) and 2.6 Zr–N (2.27 Å) bonds per nm², for the two new faces together.", "The slab's two sides differ, so its energy and stress are their means, and any pair of numbers is in the order of the terminations.", "The slab is bare and stoichiometric. A learned potential (PET-OMat) chose its cut and starting positions, from which r²SCAN relaxed it, with its middle held. A reconstruction may have been missed, and no other thickness was tried."], "values": {"mean_surface_energy_J_per_m2": 1.7, "work_function_eV": [3.38, 4.12], "mean_tensile_surface_stress_averaged_over_directions_N_per_m": 1.4, "outer_atoms_move_out_from_slab_middle_A": [{"O": -0.29}, {"Zr": -0.08}]}, "structure": {"cell": {"a": 7.646, "c": 6.593}, "sites": [["Zr", "8b", 0, 0.2067, 0], ["Zr", "8b", 0, 0.2073, 0.4922], ["O", "4a", 0, 0, 0.7466], ["N", "4a", 0, 0, 0.245]], "relaxed_in": "r²SCAN", "starting_structure": "a calculated one from the Alexandria database", "slab": {"atoms": 36, "thickness_A": 15.0, "surface_cell": {"a": 6.33, "b": 6.33, "gamma": 105.7}}}, "ground_state": {"method": "r²SCAN", "program": "dft", "energy_above_hull_meV_per_atom": 20, "magnetic_order": "none"}, "notes_on_the_results": {"notes": ["Another cut of this face gives 1.67 J/m², as the mean of its two sides."]}, "run_times": {"this_property": ["The learned potential PET-OMat, first guess at the structure, which DFT may not use (12 atoms): 11 s on 4 vCPUs (Intel Xeon).", "The learned potential PET-OMat, screening and relaxations of candidate slabs, 3 runs (at most 112 atoms): from 47 s (1 face) to 2.9 min (13 faces) on 16 vCPUs, summing to 4.7 min.", "r²SCAN relaxation in a fixed cell, 5 runs (cell with vacuum): from 34 s (36 atoms, 30 k-points, 5 steps) to 96 s (48 atoms, 24 k-points, 8 steps) on 16 vCPUs (AMD EPYC), summing to 4.6 min.", "r²SCAN single point, 8 runs: from 30 s (12 atoms, 972 k-points) to 72 s (24 atoms, 540 k-points) on 16 vCPUs (AMD EPYC), summing to 6.6 min.", "r²SCAN single point (12 atoms, 1,224 k-points): 5.4 min on 4 vCPUs (Intel Xeon Platinum 8375C).", "Together these used 4.6 vCPU-hours.", "These runs were for 5 cuts of its faces together."]}}